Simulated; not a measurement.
{"formula": "Y3Zn9Al2", "space_group": "Immm", "property": "surface energy and work function", "of": {"face": "(1 0 0)", "termination": "Y3Zn9Al2, with Y3Zn9Al2 at 2.11 Å beneath it as cut"}, "method": {"name": "r²SCAN on a slab", "program": "dft", "known_error": "In our r²SCAN tests, work functions were 0.2 eV too low on average and up to 0.7 (37 faces of 16 crystals), and five elements' mean surface energies within 21% of measurement; compounds' are untested."}, "notes": ["The surface stress is rough: in our test on one face of a metal, it went from 0.8 to 1.9 N/m with the mesh and the thickness.", "The cut breaks 23.8 Y–Zn (3.01 to 3.29 Å), 10.2 Zn–Al (2.75 to 2.82 Å), 6.8 Zn–Zn (2.51 Å) and 3.4 Y–Al (3.50 Å) bonds per nm², for the two new faces together.", "The slab is bare and stoichiometric. A learned potential (PET-OMat) chose its cut and starting positions, from which r²SCAN relaxed it. A reconstruction may have been missed, and no other thickness was tried."], "structure": {"cell": {"a": 4.223, "b": 9.328, "c": 12.593}, "sites": [["Y", "2a", 0, 0, 0], ["Y", "4i", 0, 0, 0.2997], ["Zn", "2d", 0.5, 0, 0.5], ["Zn", "8l", 0, 0.2773, 0.1393], ["Zn", "8l", 0, 0.3651, 0.3384], ["Al", "4h", 0, 0.2003, 0.5]], "relaxed_in": "r²SCAN", "starting_structure": "a calculated one from the Alexandria database", "slab": {"atoms": 70, "thickness_A": 10.6, "surface_cell": {"a": 9.33, "b": 12.59, "gamma": 90.0}}}, "values": {"surface_energy_J_per_m2": 1.35, "work_function_eV": 4.14, "tensile_surface_stress_averaged_over_directions_N_per_m": 1.7, "outer_atoms_move_out_from_slab_middle_A": {"Zn": {"least": -0.3, "greatest": 0.11}, "Y": {"least": -0.16, "greatest": 0.01}, "Al": -0.01}}, "ground_state": {"method": "r²SCAN", "program": "dft", "energy_above_hull_meV_per_atom": 8, "magnetic_order": "none"}, "run_times": {"this_property": ["The learned potential PET-OMat, first guess at the structure, which DFT may not use (14 atoms): 7 s on 4 vCPUs (AMD EPYC).", "The learned potential PET-OMat, screening and relaxations of candidate slabs, 3 runs (at most 112 atoms): from 38 s (1 face) to 5.4 min (13 faces) on 16 vCPUs, summing to 7.2 min.", "r²SCAN relaxation in a fixed cell, 4 runs (cell with vacuum, 5 steps): from 68 s (70 atoms, 12 k-points) to 2.0 min (56 atoms, 25 k-points) on 16 vCPUs (Intel Xeon), summing to 6.0 min.", "r²SCAN single point, 8 runs: from 40 s (70 atoms, 30 k-points, cell with vacuum) to 3.5 min (28 atoms, 91 k-points, cell with vacuum) on 16 vCPUs, summing to 15 min.", "Together these used 7.5 vCPU-hours.", "These runs were for 4 cuts of its faces together."]}}